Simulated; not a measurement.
{"formula": "Y2CoGe", "space_group": "Amm2", "property": "magnetic ordering temperature, exchange couplings and magnons", "method": {"name": "r²SCAN linear response, with a classical Monte Carlo", "program": "The DFT code and UppASD 6.0.2"}, "notes": ["The spins are turned slightly, with all the electrons free to relax, and the energy is mapped on E = −Σ J e·e over pairs of unit vectors, so a positive J favours parallel spins.", "The Curie–Weiss temperature is much rougher than an ordering temperature, and can have the wrong sign where couplings compete.", "A coupling's neighbours are the number of such pairs that an atom of its first site has, on average.", "An element's sites are numbered as they come in the structure.", "The remaining notes are on the crystal's structure and ground state.", "r²SCAN puts the magnetic metals Cr, Fe and Co too low in energy beside many of their compounds, so one that has been made can seem unstable, most of all where that element is among its competing phases.", "r²SCAN can give a metal moments that are too large, or that the real one lacks, and can choose the wrong order."], "caution": "Some of these results are doubtful; see the notes after them.", "structure": {"cell": {"a": 4.081, "b": 3.995, "c": 10.845}, "sites": [["Y", "2a", 0, 0, 0], ["Y", "2b", 0.5, 0, 0.2786], ["Co", "2a", 0, 0, 0.7125], ["Ge", "2b", 0.5, 0, 0.5683]], "relaxed_in": "r²SCAN", "starting_structure": "a calculated one from the Open Quantum Materials Database"}, "values": {"curie_temperature_K": 362, "mean_field_temperature_K": 519, "curie_weiss_temperature_K": 519, "model_keeps_the_order": true, "magnon_bandwidth_meV": 554, "spin_wave_stiffness_meV_Å2": 840, "exchange_stiffness_pJ_per_m": 3.4, "mean_spins_with_what_they_induce_μB": {"Co": 0.9}, "chief_couplings": [{"pair": "Co–Co", "distance_Å": 3.99, "neighbours": 2, "J_meV": 25.7}, {"pair": "Co–Co", "distance_Å": 4.08, "neighbours": 2, "J_meV": 28.7}, {"pair": "Co–Co", "distance_Å": 5.71, "neighbours": 4, "J_meV": 1.3}, {"pair": "Co–Co", "distance_Å": 7.07, "neighbours": 8, "J_meV": 0.8}, {"pair": "Co–Co", "distance_Å": 7.99, "neighbours": 2, "J_meV": 4.0}, {"pair": "Co–Co", "distance_Å": 8.16, "neighbours": 2, "J_meV": -4.0}]}, "ground_state": {"method": "r²SCAN", "program": "dft", "energy_above_hull_meV_per_atom": 116, "magnetic_order": "ferromagnetic"}, "notes_on_the_results": {"notes": ["In this calculation it is a metal. The moments on Y1 (0.22 μB) and Y2 (0.37 μB) count as induced, and not as spins. Induced moments are by Hirshfeld's partitioning.", "All of one atom's couplings add up to: Co +134 meV. The model fades them out between 12 and 24 Å, and each sum is of the faded ones, though the chief couplings are given whole.", "In the model this order is stable against every small turn, so no spiral, canting or other order lies lower.", "Moments this small change their size as they turn, which the model leaves out, so the temperatures may be wrong by a factor of two or more.", "The magnons are from linear spin-wave theory without anisotropy. Their stiffness is the geometric mean of three principal values that run from 180 to 2300 meV Å². The higher magnons would be broadened by the electrons' spin flips. The model holds these small moments at a fixed size, so its magnons may be far off.", "The response is on a k-mesh of 972 points, with a smearing of 0.1 eV.", "A metal's distant couplings converge slowly. In our test on 142 metals of up to 16 atoms, by the force theorem, a k-mesh 1.5 times as fine, with the couplings faded out by 36 Å, changed the mean-field temperature by a median 1%. It changed those stiffnesses and magnon speeds that we would give as values by a median 3%, and one in ten by over 14%, and it reversed the order's stability against small turns in 9 of the metals."]}, "run_times": {"this_property": ["r²SCAN single point (4 atoms, 200 k-points, spin-polarised, light settings): 9 s on 4 vCPUs (AMD EPYC).", "r²SCAN single point with exchange couplings (4 atoms, 972 k-points, spin-polarised): 19 min on 4 vCPUs (Intel Xeon).", "UppASD, classical Heisenberg Monte Carlo temperature scan with the model's ground state and spin waves (1 spin and 329 couplings per cell, supercells of some thousands of spins): 4.7 min on 2 vCPUs (AMD EPYC).", "Together these used 84 vCPU-minutes."]}}